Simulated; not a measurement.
{"formula": "C4H7LiO2", "space_group": "P2_1/c", "property": "electronic permittivity and Born charges", "method": {"name": "HSE06 perturbation theory, with the ions held, on the structure from r²SCAN+rVV10", "program": "dft", "known_error": "In our tests of HSE06 on 19 crystals without moments, the electronic permittivity was typically 2% from the measured one, and at worst 35% too low, but no tested crystal was molecular or hydrogen-bonded."}, "notes": ["The indices and the reflectance, at normal incidence, hold well below the gap and above the vibrations, and the polarisability is by Clausius and Mossotti's relation. A single permittivity is a mean over directions, and the single index and the reflectance follow from the mean electronic permittivity. The principal indices are listed lowest first, and the birefringence is their spread.", "Tensors have x along a and y in the plane of a and b, and a Born tensor is that of the atom at its site's listed position, with a row for each direction of the field. An element's sites are numbered in the structure's order.", "The structure's stability wasn't tested in HSE06.", "The remaining notes are on the crystal's structure and ground state.", "The gap in r²SCAN+rVV10 is typically 20 to 30% too narrow, by our tests."], "structure": {"cell": {"a": 11.589, "b": 4.889, "c": 8.596, "beta": 93.14}, "sites": [["Li", "4e", 0.0013, 0.0983, 0.1442], ["H", "4e", 0.1632, 0.139, 0.3812], ["H", "4e", 0.2428, 0.2297, 0.5506], ["H", "4e", 0.272, 0.7019, 0.363], ["H", "4e", 0.3504, 0.7248, 0.038], ["H", "4e", 0.3537, 0.1225, 0.2408], ["H", "4e", 0.4304, 0.2017, 0.4178], ["H", "4e", 0.4667, 0.5934, 0.8126], ["C", "4e", 0.1207, 0.5891, 0.0781], ["C", "4e", 0.2097, 0.0528, 0.4847], ["C", "4e", 0.3075, 0.6301, 0.9348], ["C", "4e", 0.3947, 0.0332, 0.3466], ["O", "4e", 0.0714, 0.048, 0.6805], ["O", "4e", 0.0971, 0.6639, 0.5486]], "relaxed_in": "r²SCAN+rVV10", "starting_structure": "a measured one from the Crystallography Open Database"}, "values": {"electronic_permittivity": 2.24, "refractive_index": 1.5, "principal_refractive_indices": [1.45, 1.51, 1.53], "birefringence": 0.08, "reflectance_below_the_gap": 0.04, "electronic_polarisability_Å3_per_formula_unit": 8.5, "electronic_permittivity_tensor": [[2.24, 0, -0.12], [0, 2.28, 0], [-0.12, 0, 2.2]], "born_charges_e": [{"site": "Li", "mean": 1.09, "tensor": [[1.0, 0.06, -0.02], [-0.15, 1.16, -0.01], [0, -0.14, 1.1]]}, {"site": "H1", "mean": 0.07, "tensor": [[0.01, 0.03, -0.05], [0, 0.13, 0.02], [0, -0.03, 0.06]]}, {"site": "H2", "mean": 0.01, "tensor": [[-0.01, -0.04, -0.01], [-0.1, 0, -0.12], [0.01, -0.1, 0.04]]}, {"site": "H3", "mean": -0.02, "tensor": [[0.01, -0.04, -0.02], [-0.06, -0.08, -0.11], [-0.02, -0.1, 0]]}, {"site": "H4", "mean": -0.04, "tensor": [[-0.01, -0.07, -0.05], [-0.07, 0, -0.11], [-0.04, -0.07, -0.11]]}, {"site": "H5", "mean": -0.02, "tensor": [[0.01, 0, -0.03], [0.03, 0.04, 0.11], [-0.1, 0.1, -0.11]]}, {"site": "H6", "mean": -0.02, "tensor": [[0.05, -0.14, -0.06], [-0.08, -0.08, -0.14], [0, -0.09, -0.02]]}, {"site": "H7", "mean": -0.02, "tensor": [[-0.11, -0.1, 0.08], [-0.06, 0, -0.02], [0.09, 0.01, 0.06]]}, {"site": "C1", "mean": 1.66, "tensor": [[1.19, -0.23, -0.8], [-0.16, 2.33, -0.61], [-0.79, -0.65, 1.46]]}, {"site": "C2", "mean": -0.11, "tensor": [[-0.12, -0.17, 0.27], [-0.11, -0.07, 0.18], [0.17, 0.18, -0.15]]}, {"site": "C3", "mean": 0.14, "tensor": [[0.16, 0.05, -0.04], [0, 0.07, 0.02], [0, -0.04, 0.18]]}, {"site": "C4", "mean": 0.04, "tensor": [[0, 0, 0.07], [-0.02, 0.06, 0.01], [0.06, -0.01, 0.07]]}, {"site": "O1", "mean": -1.42, "tensor": [[-1.22, 0.18, 0.55], [0.4, -1.42, -0.61], [0.6, -0.42, -1.61]]}, {"site": "O2", "mean": -1.36, "tensor": [[-0.97, -0.24, 0.12], [-0.52, -2.14, -0.13], [0.01, -0.42, -0.97]]}]}, "ground_state": {"method": "r²SCAN+rVV10", "program": "dft", "energy_above_hull_meV_per_atom": 56, "magnetic_order": "none"}, "notes_on_the_results": {"notes": ["Light that passes straight through the layers has indices of 1.487 and 1.510, which differ by 0.024.", "The remaining notes are on the crystal's structure and ground state.", "Its volume ends 5% smaller than in the measured structure from which it began. The calculation leaves out thermal and zero-point expansion."]}, "run_times": {"this_property": ["HSE06 single point (56 atoms, 6 k-points): 8 s on 16 vCPUs (AMD EPYC).", "HSE06 DFPT permittivity and Born charges with their ground state (56 atoms, 6 k-points, further k-points of its own for the field's response): 45 s on 16 vCPUs (AMD EPYC).", "Together these used 14 vCPU-minutes."]}}